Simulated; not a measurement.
{"formula": "Zn2WO4", "space_group": "C2/c", "property": "point defect", "of": {"defect": "Re on W's site"}, "method": {"name": "HSE06 supercell at one k-point, with the atoms held where r²SCAN left them after a search in PBEsol, and corrected for its size", "program": "VASP 6.6.1, with our DFT code for the band gap and the permittivities, and pydefect 0.10.1 for the correction"}, "notes": ["Charges from +3 to −3 were calculated, in a supercell of 70 atoms whose images lie 10.2 Å apart. There, at one mean-value k-point, away from Γ, VASP relaxed 31 defect structures with PBEsol, and then, with r²SCAN, the best at each charge that the defect held. A relaxation stops, often at its first step in the second functional, once it is predicted to gain under 4 meV more in the first or 8 meV in the second, and that gain is counted. One that runs out of steps may have up to 50 meV left. The size correction (after Kumagai and Oba) uses a static permittivity of 13 to 31 by axis.", "Spin–orbit coupling is left out, though it is strong in the 5d shell of Re, so any level or spin that involves that shell is less sure.", "The remaining notes are on the crystal's structure and ground state.", "The gap in r²SCAN is typically 20 to 30% too narrow, by our tests."], "caution": "Some of these results are doubtful; see the notes after them.", "values": {"stable_charges": null, "transition_levels": null}, "structure": {"cell": {"a": 7.924, "b": 10.906, "c": 4.787, "beta": 115.23}, "sites": [["Zn", "8f", 0.1433, 0.1192, 0.4662], ["W", "4e", 0, 0.6029, 0.25], ["O", "8f", 0.1522, 0.4502, 0.1577], ["O", "8f", 0.1512, 0.2948, 0.676]], "relaxed_in": "r²SCAN", "starting_structure": "a calculated one from the Open Quantum Materials Database"}, "ground_state": {"method": "r²SCAN", "program": "our DFT code", "energy_above_hull_meV_per_atom": 92, "magnetic_order": "none"}, "notes_on_the_results": {"notes": ["VASP then ran HSE06 on six of the defect's structures and on the perfect cell, with the atoms held. Those are the states that were stable in r²SCAN or might become so, with any other spin that lay lowest in PBEsol but that neither of the two could hold, and the hybrid hasn't tested any other charge. The valence-band top is the perfect cell's highest level, moved by r²SCAN's step from its k-point to the true top, and the gap of 1.9 eV is HSE06's by our DFT code. These values leave out spin–orbit coupling, which narrows the ground state's gap by 0.05 eV.", "Its levels in HSE06 aren't settled, since not every run finished soundly.", "Counting from the valence-band top, the study from r²SCAN's energies, in the same gap, has (+1/0) at 0.41 eV; (0/−1) at 0.76 eV; (−1/−2) at 1.38 eV; (−2/−3) at 1.57 eV.", "These further numbers aren't settled. HSE06 has only a state at a charge of −2, and so no level."], "on_the_method": {"known_error": "Twenty donors' levels were 0.13 eV from measured ones on average, but the eight deeper than 0.1 eV were 0.3 off and the worst 1.2."}}, "run_times": {"this_property": ["Our DFT code, r²SCAN single point (14 atoms, 60 k-points): 7 s on 4 vCPUs (AMD EPYC).", "Our DFT code, HSE06 single point with band energies (14 atoms, 90 k-points, bands at 4 k-points): 2.4 min on 16 vCPUs (AMD EPYC).", "Our DFT code, r²SCAN single point with band energies (14 atoms, 96 k-points, bands at 4 k-points): 11 s on 4 vCPUs (AMD EPYC).", "Our DFT code, r²SCAN DFPT Γ-point phonons, permittivity and Born charges with their ground state (14 atoms, 144 k-points, further k-points of its own for the field's response): 2.7 min on 16 vCPUs (AMD EPYC).", "pydefect, finite-size charge corrections, 46 runs: 2 to 4 s each on 4 vCPUs, summing to 2.0 min.", "Its runs, timed or not, include those on the perfect crystal, and the semilocal search for the defect's structures."]}}